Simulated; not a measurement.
{"formula": "NbPd4Cu", "space_group": "C2/m", "property": "orbital make-up of the electronic states", "method": {"name": "r²SCAN, with Löwdin's projections of the states", "program": "our DFT code", "known_error": "In our tests on 61 crystals, our DFT code and VASP agreed within 0.05 eV on a centre and 1 point on a share nine times in ten, but another choice of orbitals often changes a share by 10 to 60% of itself, and typically moves a centre by 0.1 eV, or by 0.3 for an early metal's d and 0.7 for a metal's p."}, "notes": ["Our DFT code projects the states on free atoms' orbitals, made orthogonal by Löwdin's method, and our own script averages over energy, so counts and shares are approximate.", "A shell's centre is the mean energy of the middle 80% of its filled states, over all its element's atoms, and its marks are the means around their 10% and 90% points. Its count includes its share of the bonds, so a formally empty shell has one too.", "Energies are from the Fermi level, and states are counted down to −12 eV, or −17 for Nb 4d. A shell may have gaps between its marks, so its centre is a mean and needn't be a level. Weight in a distant band can pull a mark far out, and the centre too.", "Densities of states are of both spins, and are converged to about 5%, except beside narrow peaks and in dips. Those at the Fermi level are averaged over about 0.1 eV, so beside a steep edge they take in its tail.", "The rest of the states lies in shells that aren't named, such as most elements' outer s, or in no orbital, as between the atoms. Most metals' empty p shells aren't projected on, so their neighbours' counts and shares take in part of that weight."], "values": {"filled_shells": {"Nb 4d": {"electrons_per_atom": 4.0, "centre_eV": -3.23, "lower_mark_eV": -5.4, "upper_mark_eV": -0.5}, "Pd 4d": {"electrons_per_atom": 9.3, "centre_eV": -3.25, "lower_mark_eV": -5.1, "upper_mark_eV": -1.3}, "Cu 3d": {"electrons_per_atom": 9.7, "centre_eV": -2.66, "lower_mark_eV": -4.3, "upper_mark_eV": -1.5}}, "states_at_the_fermi_level_per_eV_per_atom": 0.48, "mean_states_per_eV_per_atom_in_ranges_from_the_fermi_level": {"−1.5 to 0 eV": 0.88, "−0.3 to 0 eV": 0.47, "0 to 0.3 eV": 0.45, "0 to 1.5 eV": 0.66}, "shares_at_the_fermi_level_percent": {"Nb 4d": 38, "Pd 4d": 33, "Cu 3d": 5, "the rest": 24}, "states_at_the_fermi_level_per_eV_per_atom_of_its_element": {"Nb 4d": 1.09, "Pd 4d": 0.24, "Cu 3d": 0.15}}, "structure": {"cell": {"a": 9.143, "b": 3.655, "c": 5.608, "beta": 109.1}, "sites": [["Nb", "2a", 0, 0, 0], ["Pd", "4i", 0.3376, 0, 0.1721], ["Pd", "4i", 0.3451, 0, 0.6678], ["Cu", "2c", 0, 0, 0.5]], "relaxed_in": "r²SCAN", "starting_structure": "a calculated one from the Alexandria database"}, "ground_state": {"method": "r²SCAN", "program": "our DFT code", "energy_above_hull_meV_per_atom": 32, "magnetic_order": "none"}, "notes_on_the_results": {"notes": ["Within 1.5 eV of the Fermi level the density of states, per eV and atom and averaged over about 0.1 eV, is highest (1.55) at the lower end of that range. Within 1.5 eV of the Fermi level it is lowest (0.33) at +0.60 eV."]}, "run_times": {"this_property": ["Our DFT code, r²SCAN single point with density of states (6 atoms, 847 k-points, 5,200-point k-mesh for the density of states): 34 s on 16 vCPUs (AMD EPYC)."]}}